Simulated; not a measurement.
{"formula": "URu2Si2", "space_group": "I4/mmm", "property": "the optical frequencies, with the atoms that move in each", "method": {"name": "lattice dynamics at Γ, starting from the crystal as relaxed in BEEF-vdW", "program": "VASP 6.6.1", "run_in": "BEEF-vdW", "as_run": ["VASP calculated the vibrations at Γ from displacements in BEEF-vdW, for the relaxed crystal, in its magnetic order and averaged over that order's domains."], "in_general": "The harmonic frequencies at the zone centre of the primitive cell are calculated in the ground state's own method and magnetic order, for a metal or an insulator. They leave out the longitudinal shift, anharmonicity and the rest of the zone, so they can't show that a crystal is stable. Against 15 or more crystals' measurements, r²SCAN's and HSE06's highest frequency was typically 2 or 3% off, more if soft. Our DFT code gives the force constants, or VASP the forces on displaced atoms, from which our own scripts take them. The scripts impose the crystal's symmetry and the acoustic sum rule, and find the modes."}, "notes": ["VASP calculated the vibrations at Γ from displacements in BEEF-vdW, for the relaxed crystal, in its magnetic order and averaged over that order's domains."], "structure": {"cell": {"a": 4.174, "c": 9.592}, "sites": [["U", "2a", 0, 0, 0], ["Ru", "4d", 0, 0.5, 0.25], ["Si", "4e", 0, 0, 0.3729]], "relaxed_in": "BEEF-vdW", "starting_structure": "a measured one from the Crystallography Open Database"}, "values": {"lowest_optical_vibration_at_Γ_in_cm⁻¹": 107, "highest_vibration_at_Γ_without_the_longitudinal_shift_in_cm⁻¹": 423}, "notes_on_the_results": {"notes": ["Optical vibrations at Γ in cm⁻¹, each with the element that has the largest share of its kinetic energy: 107 (52% U), 112 (×2, 51% U), 151 (100% Ru), 206 (×2, 77% Ru), 325 (81% Si), 360 (×2, 84% Si), 375 (×2, 77% Si), 423 (100% Si).", "Each element's frequency in cm⁻¹, if one of its atoms moved in every primitive cell, all in step, with the other atoms held, as a root mean square over sites and directions: U 83, Ru 196 and Si 346. The root mean square of all the frequencies at Γ, with the three acoustic ones as zero, is 254 cm⁻¹."]}, "run_times": {"this_calculation": ["VASP, BEEF-vdW forces in one displaced cell for Γ phonons, 11 runs (20 atoms, 288 k-points, spin-polarised): 60 min to 3.8 h each on 16 vCPUs, summing to 24 h."]}}